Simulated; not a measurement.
{"formula": "Sc2RhPt5", "space_group": "Pbam", "property": "electric field gradients and quadrupole couplings", "method": {"name": "r²SCAN", "program": "dft", "known_error": "These runs use's own PAW data, which differ from the ground state's."}, "notes": ["The gradients are for atoms at rest. Vzz is the tensor's principal value of largest size. A site's number counts its element's sites in the structure's order.", "Spin–orbit coupling is left out, which can move the gradients at and beside Pt. In our tests it moved some heavy elements' by next to nothing, and Bi's in Bi₂Se₃ by over half."], "caution": "Some of these results are doubtful; see the notes after them.", "structure": {"cell": {"a": 5.612, "b": 11.231, "c": 3.951}, "sites": [["Sc", "4g", 0.2446, 0.1235, 0], ["Rh", "2b", 0, 0, 0.5], ["Pt", "2d", 0, 0.5, 0.5], ["Pt", "4g", 0.2489, 0.3764, 0], ["Pt", "4h", 0.003, 0.7509, 0.5]], "relaxed_in": "r²SCAN", "starting_structure": "a calculated one from the Alexandria database"}, "values": {"sites": {"Sc": {"Vzz_1e21_V_per_m2": null}, "Rh": {"Vzz_1e21_V_per_m2": -2.47, "asymmetry": 0.16}, "Pt1": {"Vzz_1e21_V_per_m2": -7.59, "asymmetry": 0.36, "Vzz_axis": "at 45° to its shortest bond (to Pt)"}, "Pt2": {"Vzz_1e21_V_per_m2": -7.54, "asymmetry": 0.09, "Vzz_axis": "along c"}, "Pt3": {"Vzz_1e21_V_per_m2": -7.54, "asymmetry": 0.19, "Vzz_axis": "at 45° to its shortest bond (to Pt)"}}}, "ground_state": {"method": "r²SCAN", "program": "dft", "energy_above_hull_meV_per_atom": 1, "magnetic_order": "none"}, "notes_on_the_results": {"notes": ["In 10²¹ V/m², Vzz comes out as −0.13 (asymmetry 0.49) at Sc. That isn't given as a value, since it changes much with the k-points.", "By Löwdin's projections in the DFT code, Pt1's d orbitals hold 8.95 electrons, and dxy + dx²−y² − (dxz + dyz)/2 − dz² is +0.07, with z along the axis of Vzz; Pt2's d orbitals hold 8.95 electrons, and dxy + dx²−y² − (dxz + dyz)/2 − dz² is +0.07, with z along the axis of Vzz; Pt3's d orbitals hold 8.97 electrons, and dxy + dx²−y² − (dxz + dyz)/2 − dz² is +0.07, with z along the axis of Vzz. These counts move charge from anions to cations, so they compare only between sites with like neighbours, and to about 0.03 electron. A positive imbalance makes Vzz more positive, but uneven p orbitals, which aren't counted, often outweigh it.", "The gradient at Pt1, Pt2 and Pt3 is what is left of large parts that cancel.", "At Rh, a coarser mesh of k-points may change the gradient by up to a quarter, or by 0.04 × 10²¹ V/m² where it is small.", "We haven't compared a gradient at Pt1, Pt2 and Pt3 with measurement, so the known error doesn't cover it."]}, "run_times": {"this_property": ["r²SCAN single point with electric field gradients (16 atoms, 704 k-points): 2.4 min on 4 vCPUs (Intel Xeon).", "r²SCAN single point with electric field gradients on a coarser k-mesh as a check (16 atoms, 378 k-points): 2.4 min on 4 vCPUs (Intel Xeon).", "r²SCAN single point (16 atoms, 378 k-points): 28 s on 16 vCPUs (Intel Xeon).", "Together these used 27 vCPU-minutes."]}}